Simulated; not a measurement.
{"material": "amorphous Ca₀.₇Al₀.₃O₁.₁₅ on 4H-SiC", "family": "amorphous insulators on GaN and silicon carbide", "design": {"channel": "4H-SiC", "host": "Ca", "guest": "Al", "share": 0.3, "nitrogen": 0}, "what": "one periodic stack of amorphous Ca₀.₇Al₀.₃O₁.₁₅ and 4H-SiC(0001), with two interfaces", "formula": "Al16Ca37C120H24O73Si120", "method": "Quenched from the melt with the learned potential PET-MAD, and partly relaxed in r²SCAN with the channel's inner planes held. The barriers use this stack's line-up, HSE06 edges for the channel, and dielectric-dependent PBE0 edges for the vibrating glass. The channel is two mirrored halves, whose backs are capped with hydrogen and face each other across a gap.", "check_against_measurements": {"summary": "Barriers for holes were compared with 18 photoemission values from three groups, mostly of simple oxides on GaN. A change of insulator within one group's values was 0.63 eV off, against 1.03 eV for predicting no change, but among the metal oxides alone it was hardly better than predicting no change. Barriers for electrons failed the same check (1.6 eV off, no better than no change), and oxynitrides, the interface's own dipole and the other properties are unchecked.", "properties": {"barrier for holes": {"bar": "missed, with an error in a change of 0.63 eV, where 0.5 was allowed and predicting no change gives 1.03", "least_change_taken_as_resolved": "0.65 eV"}}, "failed": {"barrier for electrons": "an error in a change of 1.63 eV, against a bar of 0.50 and 1.60 for predicting no change"}}, "known_limit": "Against 12 measured cases on GaN and SiC, ten of this method's conduction edges were within about 0.8 eV, as often high as low. MgO's was about 3 eV too low, and that of an oxide of Al and Ti 1.5 eV too high. So a change in the barrier for electrons between insulators was no better than predicting none.", "caveats": ["By our own rule, a cell is partly crystallised if its cations' strongest Bragg peak is over half a perfect crystal's. Glassy ones have 0.15 to 0.4 of it, and some lie between.", "The hybrid's gaps of these glasses can miss those of real films by about 2 eV either way. Silica's is 9.9 eV against a measured 8.9 (Afanas'ev and Stesmans, 2000), and MgO's barriers on GaN are 2.3 eV for holes and 0.1 for electrons, against a measured 1.2 and 2.8 (Supardan and colleagues, 2019)."], "quench_ps": 13.8, "partly_crystallised": false, "strongest_bragg_peak_of_the_cations": 0.171, "barriers_ev": {"electrons": -0.77, "holes": 3.33}, "r2scan_gap_at_one_k_point_ev": 0.7, "largest_force_left_ev_angstrom": 0.477, "structure_from_learned_potential": {"lattice_angstrom": [[9.228, 5.328, 0.0], [-9.228, 5.328, 0.0], [0.0, 0.0, 52.674]], "sites_fractional": [["Si", 0.9992, 0.4985, 0.5187], ["Si", 0.16, 0.8289, 0.5207], ["Si", 0.9989, 0.9991, 0.5215], ["Si", 0.1691, 0.3412, 0.5223], ["Si", 0.3318, 0.6709, 0.5224], ["Si", 0.3311, 0.1672, 0.5132], ["Si", 0.5005, 0.5027, 0.5232], ["Si", 0.6638, 0.8348, 0.521], ["Si", 0.4966, 0.0026, 0.5213], ["Si", 0.6654, 0.3318, 0.5197], ["Si", 0.8329, 0.6642, 0.5213], ["Si", 0.8325, 0.1668, 0.5209], ["C", 0.1653, 0.6666, 0.5081], ["C", 0.3288, 0.9985, 0.5081], ["C", 0.1648, 0.1695, 0.5091], ["C", 0.3355, 0.5037, 0.5095], ["C", 0.4976, 0.8363, 0.5088], ["C", 0.4995, 0.335, 0.5088], ["C", 0.6657, 0.6663, 0.5093], ["C", 0.8337, 0.0015, 0.5089], ["C", 0.6657, 0.1659, 0.5082], ["C", 0.8309, 0.4984, 0.5076], ["C", 0.9973, 0.8333, 0.5084], ["C", 1.0, 0.3313, 0.5082], ["Si", 0.1666, 0.6664, 0.4727], ["Si", 0.3325, 0.9987, 0.4719], ["Si", 0.1653, 0.1672, 0.4722], ["Si", 0.334, 0.5016, 0.4735], ["Si", 0.4996, 0.8336, 0.4731], ["Si", 0.5008, 0.3349, 0.4721], ["Si", 0.6661, 0.6667, 0.4733], ["Si", 0.833, 0.0, 0.473], ["Si", 0.6672, 0.1661, 0.4726], ["Si", 0.8332, 0.5, 0.4723], ["Si", 0.9987, 0.8327, 0.4728], ["Si", 0.0001, 0.3329, 0.4727], ["C", 0.1667, 0.5, 0.4606], ["C", 0.3333, 0.8333, 0.4606], ["C", 0.1667, 1.0, 0.4606], ["C", 0.3333, 0.3333, 0.4606], ["C", 0.5, 0.6667, 0.4606], ["C", 0.5, 0.1667, 0.4606], ["C", 0.6667, 0.5, 0.4606], ["C", 0.8333, 0.8333, 0.4606], ["C", 0.6667, 1.0, 0.4606], ["C", 0.8333, 0.3333, 0.4606], ["C", 0.0, 0.6667, 0.4606], ["C", 0.0, 0.1667, 0.4606], ["Si", 0.1667, 0.5, 0.4247], ["Si", 0.3333, 0.8333, 0.4247], ["Si", 0.1667, 1.0, 0.4247], ["Si", 0.3333, 0.3333, 0.4247], ["Si", 0.5, 0.6667, 0.4247], ["Si", 0.5, 0.1667, 0.4247], ["Si", 0.6667, 0.5, 0.4247], ["Si", 0.8333, 0.8333, 0.4247], ["Si", 0.6667, 1.0, 0.4247], ["Si", 0.8333, 0.3333, 0.4247], ["Si", 0.0, 0.6667, 0.4247], ["Si", 0.0, 0.1667, 0.4247], ["C", 0.1667, 0.6667, 0.4127], ["C", 0.3333, 0.0, 0.4127], ["C", 0.1667, 0.1667, 0.4127], ["C", 0.3333, 0.5, 0.4127], ["C", 0.5, 0.8333, 0.4127], ["C", 0.5, 0.3333, 0.4127], ["C", 0.6667, 0.6667, 0.4127], ["C", 0.8333, 0.0, 0.4127], ["C", 0.6667, 0.1667, 0.4127], ["C", 0.8333, 0.5, 0.4127], ["C", 0.0, 0.8333, 0.4127], ["C", 0.0, 0.3333, 0.4127], ["Si", 0.1667, 0.6667, 0.3768], ["Si", 0.3333, 0.0, 0.3768], ["Si", 0.1667, 0.1667, 0.3768], ["Si", 0.3333, 0.5, 0.3768], ["Si", 0.5, 0.8333, 0.3768], ["Si", 0.5, 0.3333, 0.3768], ["Si", 0.6667, 0.6667, 0.3768], ["Si", 0.8333, 0.0, 0.3768], ["Si", 0.6667, 0.1667, 0.3768], ["Si", 0.8333, 0.5, 0.3768], ["Si", 0.0, 0.8333, 0.3768], ["Si", 0.0, 0.3333, 0.3768], ["C", 1.0, 0.5, 0.365], ["C", 0.1667, 0.8333, 0.365], ["C", 0.0, 0.0, 0.365], ["C", 0.1667, 0.3333, 0.365], ["C", 0.3333, 0.6667, 0.365], ["C", 0.3333, 0.1667, 0.365], ["C", 0.5, 0.5, 0.365], ["C", 0.6667, 0.8333, 0.365], ["C", 0.5, 1.0, 0.365], ["C", 0.6667, 0.3333, 0.365], ["C", 0.8333, 0.6667, 0.365], ["C", 0.8333, 0.1667, 0.365], ["Si", 1.0, 0.5, 0.3291], ["Si", 0.1667, 0.8333, 0.3291], ["Si", 0.0, 0.0, 0.3291], ["Si", 0.1667, 0.3333, 0.3291], ["Si", 0.3333, 0.6667, 0.3291], ["Si", 0.3333, 0.1667, 0.3291], ["Si", 0.5, 0.5, 0.3291], ["Si", 0.6667, 0.8333, 0.3291], ["Si", 0.5, 1.0, 0.3291], ["Si", 0.6667, 0.3333, 0.3291], ["Si", 0.8333, 0.6667, 0.3291], ["Si", 0.8333, 0.1667, 0.3291], ["C", 0.1667, 0.6667, 0.3171], ["C", 0.3333, 0.0, 0.3171], ["C", 0.1667, 0.1667, 0.3171], ["C", 0.3333, 0.5, 0.3171], ["C", 0.5, 0.8333, 0.3171], ["C", 0.5, 0.3333, 0.3171], ["C", 0.6667, 0.6667, 0.3171], ["C", 0.8333, 0.0, 0.3171], ["C", 0.6667, 0.1667, 0.3171], ["C", 0.8333, 0.5, 0.3171], ["C", 0.0, 0.8333, 0.3171], ["C", 0.0, 0.3333, 0.3171], ["H", 0.1667, 0.6667, 0.2968], ["H", 0.3333, 0.0, 0.2968], ["H", 0.1667, 0.1667, 0.2968], ["H", 0.3333, 0.5, 0.2968], ["H", 0.5, 0.8333, 0.2968], ["H", 0.5, 0.3333, 0.2968], ["H", 0.6667, 0.6667, 0.2968], ["H", 0.8333, 0.0, 0.2968], ["H", 0.6667, 0.1667, 0.2968], ["H", 0.8333, 0.5, 0.2968], ["H", 0.0, 0.8333, 0.2968], ["H", 0.0, 0.3333, 0.2968], ["Si", 0.0065, 0.5037, 0.9983], ["Si", 0.1685, 0.8348, 0.9999], ["Si", 0.9997, 0.0016, 0.0014], ["Si", 0.164, 0.3309, 0.9997], ["Si", 0.3374, 0.6759, 0.9992], ["Si", 0.3298, 0.164, 0.999], ["Si", 0.5009, 0.5021, 0.9982], ["Si", 0.6669, 0.8364, 0.0007], ["Si", 0.5054, 0.0084, 0.9992], ["Si", 0.671, 0.3368, 0.9992], ["Si", 0.8335, 0.6667, 0.9988], ["Si", 0.8353, 0.1707, 0.9996], ["C", 0.1694, 0.6694, 0.0119], ["C", 0.3349, 0.0018, 0.0118], ["C", 0.1669, 0.167, 0.0124], ["C", 0.334, 0.503, 0.0105], ["C", 0.5026, 0.8387, 0.012], ["C", 0.4999, 0.3344, 0.0106], ["C", 0.6668, 0.6674, 0.0112], ["C", 0.8334, 0.0024, 0.0126], ["C", 0.6703, 0.1716, 0.012], ["C", 0.8373, 0.5032, 0.0113], ["C", 0.9998, 0.8335, 0.0116], ["C", 0.0011, 0.3357, 0.0117], ["Si", 0.1671, 0.6669, 0.0475], ["Si", 0.3337, 0.0004, 0.0475], ["Si", 0.167, 0.1668, 0.0479], ["Si", 0.3336, 0.5007, 0.047], ["Si", 0.5001, 0.8343, 0.0476], ["Si", 0.4998, 0.3335, 0.047], ["Si", 0.6665, 0.6663, 0.0474], ["Si", 0.8332, 0.0006, 0.048], ["Si", 0.6674, 0.1676, 0.0475], ["Si", 0.8343, 0.5006, 0.0472], ["Si", 0.9998, 0.8329, 0.0476], ["Si", 1.0, 0.3339, 0.0474], ["C", 0.1667, 0.5, 0.0596], ["C", 0.3333, 0.8333, 0.0596], ["C", 0.1667, 1.0, 0.0596], ["C", 0.3333, 0.3333, 0.0596], ["C", 0.5, 0.6667, 0.0596], ["C", 0.5, 0.1667, 0.0596], ["C", 0.6667, 0.5, 0.0596], ["C", 0.8333, 0.8333, 0.0596], ["C", 0.6667, 1.0, 0.0596], ["C", 0.8333, 0.3333, 0.0596], ["C", 0.0, 0.6667, 0.0596], ["C", 0.0, 0.1667, 0.0596], ["Si", 0.1667, 0.5, 0.0956], ["Si", 0.3333, 0.8333, 0.0956], ["Si", 0.1667, 1.0, 0.0956], ["Si", 0.3333, 0.3333, 0.0956], ["Si", 0.5, 0.6667, 0.0956], ["Si", 0.5, 0.1667, 0.0956], ["Si", 0.6667, 0.5, 0.0956], ["Si", 0.8333, 0.8333, 0.0956], ["Si", 0.6667, 1.0, 0.0956], ["Si", 0.8333, 0.3333, 0.0956], ["Si", 0.0, 0.6667, 0.0956], ["Si", 0.0, 0.1667, 0.0956], ["C", 0.1667, 0.6667, 0.1076], ["C", 0.3333, 0.0, 0.1076], ["C", 0.1667, 0.1667, 0.1076], ["C", 0.3333, 0.5, 0.1076], ["C", 0.5, 0.8333, 0.1076], ["C", 0.5, 0.3333, 0.1076], ["C", 0.6667, 0.6667, 0.1076], ["C", 0.8333, 0.0, 0.1076], ["C", 0.6667, 0.1667, 0.1076], ["C", 0.8333, 0.5, 0.1076], ["C", 0.0, 0.8333, 0.1076], ["C", 0.0, 0.3333, 0.1076], ["Si", 0.1667, 0.6667, 0.1434], ["Si", 0.3333, 0.0, 0.1434], ["Si", 0.1667, 0.1667, 0.1434], ["Si", 0.3333, 0.5, 0.1434], ["Si", 0.5, 0.8333, 0.1434], ["Si", 0.5, 0.3333, 0.1434], ["Si", 0.6667, 0.6667, 0.1434], ["Si", 0.8333, 0.0, 0.1434], ["Si", 0.6667, 0.1667, 0.1434], ["Si", 0.8333, 0.5, 0.1434], ["Si", 0.0, 0.8333, 0.1434], ["Si", 0.0, 0.3333, 0.1434], ["C", 1.0, 0.5, 0.1552], ["C", 0.1667, 0.8333, 0.1552], ["C", 0.0, 0.0, 0.1552], ["C", 0.1667, 0.3333, 0.1552], ["C", 0.3333, 0.6667, 0.1552], ["C", 0.3333, 0.1667, 0.1552], ["C", 0.5, 0.5, 0.1552], ["C", 0.6667, 0.8333, 0.1552], ["C", 0.5, 1.0, 0.1552], ["C", 0.6667, 0.3333, 0.1552], ["C", 0.8333, 0.6667, 0.1552], ["C", 0.8333, 0.1667, 0.1552], ["Si", 1.0, 0.5, 0.1912], ["Si", 0.1667, 0.8333, 0.1912], ["Si", 0.0, 0.0, 0.1912], ["Si", 0.1667, 0.3333, 0.1912], ["Si", 0.3333, 0.6667, 0.1912], ["Si", 0.3333, 0.1667, 0.1912], ["Si", 0.5, 0.5, 0.1912], ["Si", 0.6667, 0.8333, 0.1912], ["Si", 0.5, 1.0, 0.1912], ["Si", 0.6667, 0.3333, 0.1912], ["Si", 0.8333, 0.6667, 0.1912], ["Si", 0.8333, 0.1667, 0.1912], ["C", 0.1667, 0.6667, 0.2032], ["C", 0.3333, 0.0, 0.2032], ["C", 0.1667, 0.1667, 0.2032], ["C", 0.3333, 0.5, 0.2032], ["C", 0.5, 0.8333, 0.2032], ["C", 0.5, 0.3333, 0.2032], ["C", 0.6667, 0.6667, 0.2032], ["C", 0.8333, 0.0, 0.2032], ["C", 0.6667, 0.1667, 0.2032], ["C", 0.8333, 0.5, 0.2032], ["C", 0.0, 0.8333, 0.2032], ["C", 0.0, 0.3333, 0.2032], ["H", 0.1667, 0.6667, 0.2235], ["H", 0.3333, 0.0, 0.2235], ["H", 0.1667, 0.1667, 0.2235], ["H", 0.3333, 0.5, 0.2235], ["H", 0.5, 0.8333, 0.2235], ["H", 0.5, 0.3333, 0.2235], ["H", 0.6667, 0.6667, 0.2235], ["H", 0.8333, 0.0, 0.2235], ["H", 0.6667, 0.1667, 0.2235], ["H", 0.8333, 0.5, 0.2235], ["H", 0.0, 0.8333, 0.2235], ["H", 0.0, 0.3333, 0.2235], ["O", 0.1703, 0.3464, 0.5528], ["O", 0.673, 0.8508, 0.6517], ["O", 0.3915, 0.3456, 0.8665], ["O", 0.1861, 0.4222, 0.6732], ["O", 0.5011, 0.9898, 0.8083], ["Al", 0.8274, 0.3403, 0.5635], ["O", 0.6631, 0.5671, 0.7458], ["O", 0.8278, 0.1805, 0.5529], ["O", 0.4544, 0.0311, 0.6097], ["O", 0.5806, 0.6213, 0.8969], ["O", 0.1725, 0.9178, 0.7245], ["Al", 0.6836, 0.4068, 0.7449], ["O", 0.1575, 0.8265, 0.551], ["O", 0.426, 0.2177, 0.817], ["Al", 0.976, 0.7986, 0.6291], ["O", 0.9303, 0.2207, 0.7707], ["Ca", 0.2341, 0.1424, 0.6289], ["Al", 0.4578, 0.3157, 0.7877], ["Ca", 0.1523, 0.2821, 0.7484], ["O", 0.3761, 0.9922, 0.853], ["Al", 0.5677, 0.9241, 0.6631], ["O", 0.1787, 0.5432, 0.625], ["O", 0.1538, 0.9955, 0.9116], ["O", 0.0031, 0.9333, 0.6524], ["O", 0.1106, 0.8437, 0.6064], ["O", 0.1578, 0.3177, 0.969], ["Ca", 0.4964, 0.3088, 0.9452], ["O", 0.8424, 0.6591, 0.5519], ["Ca", 0.3321, 0.9227, 0.6943], ["Ca", 0.1535, 0.9857, 0.7638], ["O", 0.1936, 0.9445, 0.8068], ["O", 0.5526, 0.4973, 0.7989], ["Ca", 0.0121, 0.8405, 0.9437], ["Ca", 0.2755, 0.1013, 0.8757], ["O", 0.7025, 0.9224, 0.7626], ["Ca", 0.2941, 0.0064, 0.5769], ["Ca", 0.3306, 0.7815, 0.6168], ["O", 0.3359, 0.356, 0.9203], ["O", 0.8314, 0.4055, 0.5931], ["Al", 0.8877, 0.0322, 0.7701], ["O", 0.5995, 0.3243, 0.6335], ["O", 0.505, 0.4913, 0.5538], ["O", 0.9941, 0.0436, 0.7431], ["Ca", 0.0237, 0.6651, 0.7227], ["Ca", 0.7658, 0.706, 0.6633], ["O", 0.8302, 0.6652, 0.9675], ["O", 0.3829, 0.8061, 0.6577], ["O", 0.8691, 0.4634, 0.7504], ["Ca", 0.1543, 0.1606, 0.9402], ["Ca", 0.3019, 0.5003, 0.948], ["Ca", 0.6756, 0.7047, 0.7773], ["Ca", 0.0496, 0.1793, 0.5815], ["Al", 0.458, 0.4291, 0.8956], ["Al", 0.8297, 0.004, 0.9566], ["O", 0.0174, 0.5075, 0.9678], ["Ca", 0.0303, 0.9684, 0.6994], ["O", 0.315, 0.1557, 0.9681], ["O", 0.2746, 0.2368, 0.777], ["O", 0.6682, 0.3289, 0.5506], ["Al", 0.0225, 0.3219, 0.6908], ["O", 0.8035, 0.9887, 0.6038], ["O", 0.8369, 0.1579, 0.9686], ["Al", 0.6805, 0.8212, 0.6184], ["O", 0.853, 0.9535, 0.9264], ["O", 0.5596, 0.581, 0.6899], ["O", 0.8625, 0.6801, 0.9135], ["Al", 0.6786, 0.5806, 0.7125], ["O", 0.5159, 0.753, 0.6029], ["O", 0.9424, 0.1301, 0.6899], ["O", 0.5647, 0.9424, 0.6963], ["Al", 0.7303, 0.5858, 0.8906], ["Ca", 0.524, 0.9242, 0.8455], ["Ca", 0.1067, 0.605, 0.6622], ["O", 0.3046, 0.2083, 0.5893], ["O", 0.6669, 0.8449, 0.5514], ["Ca", 0.6897, 0.2253, 0.6918], ["O", 0.7911, 0.7381, 0.6171], ["Ca", 0.8343, 0.4018, 0.6339], ["O", 0.6782, 0.8481, 0.9693], ["Ca", 0.6735, 0.6935, 0.9398], ["O", 0.9308, 0.6396, 0.6465], ["Ca", 0.3503, 0.874, 0.9463], ["O", 0.328, 0.6752, 0.5527], ["O", 0.1677, 0.8343, 0.969], ["O", 0.0063, 0.0072, 0.5522], ["O", 0.9862, 0.001, 0.97], ["O", 0.91, 0.375, 0.6753], ["O", 0.5618, 0.2748, 0.7663], ["Ca", 0.4803, 0.3639, 0.6665], ["Ca", 0.3588, 0.5353, 0.5781], ["Ca", 0.6156, 0.9765, 0.5787], ["O", 0.6157, 0.4055, 0.9034], ["Ca", 0.8502, 0.4888, 0.9436], ["O", 0.201, 0.6849, 0.7001], ["Al", 0.8988, 0.3173, 0.7451], ["O", 0.9848, 0.482, 0.5494], ["O", 0.8506, 0.7281, 0.7043], ["Ca", 0.5712, 0.4392, 0.8392], ["Ca", 0.1581, 0.1407, 0.8172], ["O", 0.654, 0.1042, 0.6514], ["O", 0.4822, 0.0177, 0.5513], ["Ca", 0.7584, 0.9924, 0.7194], ["O", 0.7872, 0.6346, 0.8587], ["Al", 0.369, 0.0301, 0.82], ["Ca", 0.9396, 0.9066, 0.8911], ["Ca", 0.5529, 0.3601, 0.5873], ["Ca", 0.0113, 0.6488, 0.5775], ["O", 0.9316, 0.9448, 0.7942], ["Al", 0.2061, 0.4075, 0.6386], ["O", 0.5129, 0.0215, 0.9688], ["O", 0.655, 0.4001, 0.7106], ["Ca", 0.8914, 0.0798, 0.6458], ["O", 0.5029, 0.5078, 0.9665], ["O", 0.0812, 0.2386, 0.6252], ["O", 0.0456, 0.3709, 0.7239], ["O", 0.7341, 0.1823, 0.7325], ["O", 0.0627, 0.0073, 0.8536], ["O", 0.3485, 0.6955, 0.9681], ["Al", 0.5169, 0.1342, 0.6375], ["Ca", 0.6194, 0.0857, 0.7715], ["Ca", 0.8283, 0.8258, 0.5739], ["Ca", 0.3777, 0.639, 0.6881], ["Ca", 0.9717, 0.8192, 0.8294], ["O", 0.3664, 0.4026, 0.6371], ["O", 0.6772, 0.3424, 0.9684], ["O", 0.3923, 0.1136, 0.6629]]}, "structure_after_r2scan": {"lattice_angstrom": [[9.228, 5.328, 0.0], [-9.228, 5.328, 0.0], [0.0, 0.0, 52.674]], "sites_fractional": [["Si", 0.9981, 0.4963, 0.519], ["Si", 0.1597, 0.8286, 0.5207], ["Si", 0.9987, 0.9981, 0.5212], ["Si", 0.1689, 0.3389, 0.5221], ["Si", 0.3314, 0.6704, 0.5222], ["Si", 0.3311, 0.1659, 0.5136], ["Si", 0.5002, 0.5006, 0.5222], ["Si", 0.6641, 0.8322, 0.5209], ["Si", 0.499, 0.0012, 0.5214], ["Si", 0.6656, 0.3305, 0.5188], ["Si", 0.8322, 0.6627, 0.5209], ["Si", 0.8316, 0.1645, 0.5208], ["C", 0.1642, 0.6652, 0.5085], ["C", 0.3301, 0.9976, 0.5087], ["C", 0.1649, 0.1682, 0.5091], ["C", 0.3348, 0.5029, 0.5096], ["C", 0.4983, 0.8348, 0.509], ["C", 0.4992, 0.3336, 0.5085], ["C", 0.6657, 0.665, 0.5092], ["C", 0.833, 0.9997, 0.509], ["C", 0.6656, 0.1644, 0.5081], ["C", 0.8315, 0.4978, 0.5076], ["C", 0.9971, 0.8323, 0.5084], ["C", 0.9998, 0.3301, 0.5085], ["Si", 0.166, 0.666, 0.4728], ["Si", 0.3327, 0.9988, 0.472], ["Si", 0.1656, 0.167, 0.4722], ["Si", 0.3338, 0.5014, 0.4734], ["Si", 0.4999, 0.8335, 0.4731], ["Si", 0.5003, 0.3343, 0.4718], ["Si", 0.6661, 0.6665, 0.4731], ["Si", 0.833, 0.9997, 0.473], ["Si", 0.6671, 0.1656, 0.4725], ["Si", 0.8334, 0.5, 0.4723], ["Si", 0.9986, 0.8325, 0.4728], ["Si", 0.0001, 0.3327, 0.4727], ["C", 0.1667, 0.5, 0.4606], ["C", 0.3333, 0.8333, 0.4606], ["C", 0.1667, 1.0, 0.4606], ["C", 0.3333, 0.3333, 0.4606], ["C", 0.5, 0.6667, 0.4606], ["C", 0.5, 0.1667, 0.4606], ["C", 0.6667, 0.5, 0.4606], ["C", 0.8333, 0.8333, 0.4606], ["C", 0.6667, 1.0, 0.4606], ["C", 0.8333, 0.3333, 0.4606], ["C", 0.0, 0.6667, 0.4606], ["C", 0.0, 0.1667, 0.4606], ["Si", 0.1667, 0.5, 0.4247], ["Si", 0.3333, 0.8333, 0.4247], ["Si", 0.1667, 1.0, 0.4247], ["Si", 0.3333, 0.3333, 0.4247], ["Si", 0.5, 0.6667, 0.4247], ["Si", 0.5, 0.1667, 0.4247], ["Si", 0.6667, 0.5, 0.4247], ["Si", 0.8333, 0.8333, 0.4247], ["Si", 0.6667, 1.0, 0.4247], ["Si", 0.8333, 0.3333, 0.4247], ["Si", 0.0, 0.6667, 0.4247], ["Si", 0.0, 0.1667, 0.4247], ["C", 0.1667, 0.6667, 0.4127], ["C", 0.3333, 0.0, 0.4127], ["C", 0.1667, 0.1667, 0.4127], ["C", 0.3333, 0.5, 0.4127], ["C", 0.5, 0.8333, 0.4127], ["C", 0.5, 0.3333, 0.4127], ["C", 0.6667, 0.6667, 0.4127], ["C", 0.8333, 0.0, 0.4127], ["C", 0.6667, 0.1667, 0.4127], ["C", 0.8333, 0.5, 0.4127], ["C", 0.0, 0.8333, 0.4127], ["C", 0.0, 0.3333, 0.4127], ["Si", 0.1667, 0.6667, 0.3768], ["Si", 0.3333, 0.0, 0.3768], ["Si", 0.1667, 0.1667, 0.3768], ["Si", 0.3333, 0.5, 0.3768], ["Si", 0.5, 0.8333, 0.3768], ["Si", 0.5, 0.3333, 0.3768], ["Si", 0.6667, 0.6667, 0.3768], ["Si", 0.8333, 0.0, 0.3768], ["Si", 0.6667, 0.1667, 0.3768], ["Si", 0.8333, 0.5, 0.3768], ["Si", 0.0, 0.8333, 0.3768], ["Si", 0.0, 0.3333, 0.3768], ["C", 1.0, 0.5, 0.365], ["C", 0.1667, 0.8333, 0.365], ["C", 0.0, 0.0, 0.365], ["C", 0.1667, 0.3333, 0.365], ["C", 0.3333, 0.6667, 0.365], ["C", 0.3333, 0.1667, 0.365], ["C", 0.5, 0.5, 0.365], ["C", 0.6667, 0.8333, 0.365], ["C", 0.5, 1.0, 0.365], ["C", 0.6667, 0.3333, 0.365], ["C", 0.8333, 0.6667, 0.365], ["C", 0.8333, 0.1667, 0.365], ["Si", 1.0, 0.5, 0.3291], ["Si", 0.1667, 0.8333, 0.3291], ["Si", 0.0, 0.0, 0.3291], ["Si", 0.1667, 0.3333, 0.3291], ["Si", 0.3333, 0.6667, 0.3291], ["Si", 0.3333, 0.1667, 0.3291], ["Si", 0.5, 0.5, 0.3291], ["Si", 0.6667, 0.8333, 0.3291], ["Si", 0.5, 1.0, 0.3291], ["Si", 0.6667, 0.3333, 0.3291], ["Si", 0.8333, 0.6667, 0.3291], ["Si", 0.8333, 0.1667, 0.3291], ["C", 0.1667, 0.6667, 0.3171], ["C", 0.3333, 0.0, 0.3171], ["C", 0.1667, 0.1667, 0.3171], ["C", 0.3333, 0.5, 0.3171], ["C", 0.5, 0.8333, 0.3171], ["C", 0.5, 0.3333, 0.3171], ["C", 0.6667, 0.6667, 0.3171], ["C", 0.8333, 0.0, 0.3171], ["C", 0.6667, 0.1667, 0.3171], ["C", 0.8333, 0.5, 0.3171], ["C", 0.0, 0.8333, 0.3171], ["C", 0.0, 0.3333, 0.3171], ["H", 0.1667, 0.6667, 0.2968], ["H", 0.3333, 0.0, 0.2968], ["H", 0.1667, 0.1667, 0.2968], ["H", 0.3333, 0.5, 0.2968], ["H", 0.5, 0.8333, 0.2968], ["H", 0.5, 0.3333, 0.2968], ["H", 0.6667, 0.6667, 0.2968], ["H", 0.8333, 0.0, 0.2968], ["H", 0.6667, 0.1667, 0.2968], ["H", 0.8333, 0.5, 0.2968], ["H", 0.0, 0.8333, 0.2968], ["H", 0.0, 0.3333, 0.2968], ["Si", 0.0069, 0.5016, 0.9989], ["Si", 0.1668, 0.8324, 0.0006], ["Si", 0.9981, 0.999, 0.0019], ["Si", 0.1624, 0.3281, 0.9996], ["Si", 0.3359, 0.6723, 0.9992], ["Si", 0.3279, 0.1611, 0.9997], ["Si", 0.4986, 0.4989, 0.9986], ["Si", 0.6655, 0.8344, 0.0008], ["Si", 0.5029, 0.0056, 0.9992], ["Si", 0.6693, 0.3335, 0.9995], ["Si", 0.8314, 0.664, 0.9997], ["Si", 0.8338, 0.1683, 0.9996], ["C", 0.1691, 0.6676, 0.012], ["C", 0.3334, 0.9996, 0.012], ["C", 0.1653, 0.165, 0.0124], ["C", 0.3323, 0.5001, 0.0103], ["C", 0.5011, 0.8364, 0.0116], ["C", 0.4988, 0.332, 0.0105], ["C", 0.6647, 0.6654, 0.0111], ["C", 0.8321, 0.0005, 0.0125], ["C", 0.6688, 0.1689, 0.0118], ["C", 0.8363, 0.5005, 0.0112], ["C", 0.9981, 0.8314, 0.0118], ["C", 0.0, 0.333, 0.0116], ["Si", 0.1672, 0.6666, 0.0476], ["Si", 0.3335, 1.0, 0.0477], ["Si", 0.1665, 0.1664, 0.048], ["Si", 0.3331, 0.5001, 0.0471], ["Si", 0.4998, 0.8339, 0.0476], ["Si", 0.4996, 0.333, 0.0472], ["Si", 0.6659, 0.6659, 0.0475], ["Si", 0.8328, 0.0003, 0.0481], ["Si", 0.6672, 0.1671, 0.0476], ["Si", 0.8342, 0.4999, 0.0474], ["Si", 0.9995, 0.8326, 0.0478], ["Si", 0.9997, 0.3332, 0.0475], ["C", 0.1667, 0.5, 0.0596], ["C", 0.3333, 0.8333, 0.0596], ["C", 0.1667, 1.0, 0.0596], ["C", 0.3333, 0.3333, 0.0596], ["C", 0.5, 0.6667, 0.0596], ["C", 0.5, 0.1667, 0.0596], ["C", 0.6667, 0.5, 0.0596], ["C", 0.8333, 0.8333, 0.0596], ["C", 0.6667, 1.0, 0.0596], ["C", 0.8333, 0.3333, 0.0596], ["C", 0.0, 0.6667, 0.0596], ["C", 0.0, 0.1667, 0.0596], ["Si", 0.1667, 0.5, 0.0956], ["Si", 0.3333, 0.8333, 0.0956], ["Si", 0.1667, 1.0, 0.0956], ["Si", 0.3333, 0.3333, 0.0956], ["Si", 0.5, 0.6667, 0.0956], ["Si", 0.5, 0.1667, 0.0956], ["Si", 0.6667, 0.5, 0.0956], ["Si", 0.8333, 0.8333, 0.0956], ["Si", 0.6667, 1.0, 0.0956], ["Si", 0.8333, 0.3333, 0.0956], ["Si", 0.0, 0.6667, 0.0956], ["Si", 0.0, 0.1667, 0.0956], ["C", 0.1667, 0.6667, 0.1076], ["C", 0.3333, 0.0, 0.1076], ["C", 0.1667, 0.1667, 0.1076], ["C", 0.3333, 0.5, 0.1076], ["C", 0.5, 0.8333, 0.1076], ["C", 0.5, 0.3333, 0.1076], ["C", 0.6667, 0.6667, 0.1076], ["C", 0.8333, 0.0, 0.1076], ["C", 0.6667, 0.1667, 0.1076], ["C", 0.8333, 0.5, 0.1076], ["C", 0.0, 0.8333, 0.1076], ["C", 0.0, 0.3333, 0.1076], ["Si", 0.1667, 0.6667, 0.1434], ["Si", 0.3333, 0.0, 0.1434], ["Si", 0.1667, 0.1667, 0.1434], ["Si", 0.3333, 0.5, 0.1434], ["Si", 0.5, 0.8333, 0.1434], ["Si", 0.5, 0.3333, 0.1434], ["Si", 0.6667, 0.6667, 0.1434], ["Si", 0.8333, 0.0, 0.1434], ["Si", 0.6667, 0.1667, 0.1434], ["Si", 0.8333, 0.5, 0.1434], ["Si", 0.0, 0.8333, 0.1434], ["Si", 0.0, 0.3333, 0.1434], ["C", 1.0, 0.5, 0.1552], ["C", 0.1667, 0.8333, 0.1552], ["C", 0.0, 0.0, 0.1552], ["C", 0.1667, 0.3333, 0.1552], ["C", 0.3333, 0.6667, 0.1552], ["C", 0.3333, 0.1667, 0.1552], ["C", 0.5, 0.5, 0.1552], ["C", 0.6667, 0.8333, 0.1552], ["C", 0.5, 1.0, 0.1552], ["C", 0.6667, 0.3333, 0.1552], ["C", 0.8333, 0.6667, 0.1552], ["C", 0.8333, 0.1667, 0.1552], ["Si", 1.0, 0.5, 0.1912], ["Si", 0.1667, 0.8333, 0.1912], ["Si", 0.0, 0.0, 0.1912], ["Si", 0.1667, 0.3333, 0.1912], ["Si", 0.3333, 0.6667, 0.1912], ["Si", 0.3333, 0.1667, 0.1912], ["Si", 0.5, 0.5, 0.1912], ["Si", 0.6667, 0.8333, 0.1912], ["Si", 0.5, 1.0, 0.1912], ["Si", 0.6667, 0.3333, 0.1912], ["Si", 0.8333, 0.6667, 0.1912], ["Si", 0.8333, 0.1667, 0.1912], ["C", 0.1667, 0.6667, 0.2032], ["C", 0.3333, 0.0, 0.2032], ["C", 0.1667, 0.1667, 0.2032], ["C", 0.3333, 0.5, 0.2032], ["C", 0.5, 0.8333, 0.2032], ["C", 0.5, 0.3333, 0.2032], ["C", 0.6667, 0.6667, 0.2032], ["C", 0.8333, 0.0, 0.2032], ["C", 0.6667, 0.1667, 0.2032], ["C", 0.8333, 0.5, 0.2032], ["C", 0.0, 0.8333, 0.2032], ["C", 0.0, 0.3333, 0.2032], ["H", 0.1667, 0.6667, 0.2235], ["H", 0.3333, 0.0, 0.2235], ["H", 0.1667, 0.1667, 0.2235], ["H", 0.3333, 0.5, 0.2235], ["H", 0.5, 0.8333, 0.2235], ["H", 0.5, 0.3333, 0.2235], ["H", 0.6667, 0.6667, 0.2235], ["H", 0.8333, 0.0, 0.2235], ["H", 0.6667, 0.1667, 0.2235], ["H", 0.8333, 0.5, 0.2235], ["H", 0.0, 0.8333, 0.2235], ["H", 0.0, 0.3333, 0.2235], ["O", 0.1743, 0.3443, 0.5528], ["O", 0.6732, 0.8105, 0.6532], ["O", 0.355, 0.3283, 0.8615], ["O", 0.1984, 0.3864, 0.676], ["O", 0.5026, 0.9557, 0.8106], ["Al", 0.8231, 0.3321, 0.5634], ["O", 0.6846, 0.5496, 0.7488], ["O", 0.8234, 0.1738, 0.5529], ["O", 0.4483, 0.0154, 0.6153], ["O", 0.5529, 0.6049, 0.8966], ["O", 0.1755, 0.8868, 0.7286], ["Al", 0.6934, 0.3832, 0.7476], ["O", 0.156, 0.8269, 0.5512], ["O", 0.4473, 0.1974, 0.8199], ["Al", 0.9821, 0.7748, 0.6303], ["O", 0.9194, 0.1835, 0.7728], ["Ca", 0.2491, 0.1133, 0.6286], ["Al", 0.4671, 0.2927, 0.7903], ["Ca", 0.1493, 0.2479, 0.7524], ["O", 0.3865, 0.9685, 0.8558], ["Al", 0.5656, 0.8761, 0.6665], ["O", 0.1898, 0.5118, 0.6277], ["O", 0.1561, 0.9718, 0.9132], ["O", 0.0042, 0.9018, 0.6543], ["O", 0.1188, 0.8292, 0.6077], ["O", 0.1576, 0.313, 0.9687], ["Ca", 0.4891, 0.3002, 0.9468], ["O", 0.8388, 0.6554, 0.5517], ["Ca", 0.3392, 0.8888, 0.6984], ["Ca", 0.1514, 0.9579, 0.7679], ["O", 0.2029, 0.9311, 0.8102], ["O", 0.5525, 0.4722, 0.8019], ["Ca", 0.0039, 0.8305, 0.9456], ["Ca", 0.2865, 0.0835, 0.8798], ["O", 0.6958, 0.8907, 0.7637], ["Ca", 0.3094, 0.9901, 0.5777], ["Ca", 0.3323, 0.7574, 0.6196], ["O", 0.3305, 0.3322, 0.9178], ["O", 0.8126, 0.387, 0.5934], ["Al", 0.8799, 0.9957, 0.7722], ["O", 0.6223, 0.2976, 0.6466], ["O", 0.5031, 0.4868, 0.553], ["O", 0.9965, 0.0136, 0.7467], ["Ca", 0.0249, 0.6389, 0.7254], ["Ca", 0.7605, 0.6585, 0.6634], ["O", 0.8252, 0.6591, 0.9681], ["O", 0.379, 0.7672, 0.6607], ["O", 0.8771, 0.4321, 0.7527], ["Ca", 0.1501, 0.1495, 0.9413], ["Ca", 0.3001, 0.4929, 0.9476], ["Ca", 0.6787, 0.6796, 0.7803], ["Ca", 0.0857, 0.1763, 0.5816], ["Al", 0.4346, 0.4126, 0.891], ["Al", 0.8297, 0.0016, 0.9568], ["O", 0.0216, 0.5054, 0.9681], ["Ca", 0.0369, 0.9346, 0.6991], ["O", 0.3118, 0.1519, 0.9686], ["O", 0.2814, 0.2152, 0.7813], ["O", 0.6679, 0.3259, 0.5499], ["Al", 0.0301, 0.2864, 0.6923], ["O", 0.7997, 0.965, 0.606], ["O", 0.8351, 0.155, 0.9684], ["Al", 0.6812, 0.7936, 0.6195], ["O", 0.8582, 0.9552, 0.9261], ["O", 0.5589, 0.5482, 0.6939], ["O", 0.8345, 0.6591, 0.9142], ["Al", 0.6871, 0.5562, 0.7151], ["O", 0.5164, 0.732, 0.6041], ["O", 0.9481, 0.0943, 0.6917], ["O", 0.5547, 0.8721, 0.7], ["Al", 0.7113, 0.5848, 0.8891], ["Ca", 0.52, 0.8832, 0.8472], ["Ca", 0.1166, 0.5745, 0.6645], ["O", 0.313, 0.1926, 0.5885], ["O", 0.6679, 0.8366, 0.5515], ["Ca", 0.7008, 0.2166, 0.691], ["O", 0.7971, 0.7144, 0.6175], ["Ca", 0.8469, 0.3835, 0.6338], ["O", 0.6781, 0.8458, 0.9691], ["Ca", 0.6664, 0.6852, 0.9417], ["O", 0.946, 0.6164, 0.6471], ["Ca", 0.3415, 0.8647, 0.9472], ["O", 0.3273, 0.6776, 0.5527], ["O", 0.1633, 0.8303, 0.9697], ["O", 0.0052, 0.0047, 0.5521], ["O", 0.9836, 0.9957, 0.9702], ["O", 0.923, 0.3436, 0.676], ["O", 0.5702, 0.2518, 0.769], ["Ca", 0.4668, 0.3245, 0.6727], ["Ca", 0.3597, 0.5362, 0.5762], ["Ca", 0.625, 0.9664, 0.5789], ["O", 0.5961, 0.392, 0.8888], ["Ca", 0.8534, 0.4865, 0.9461], ["O", 0.1991, 0.6504, 0.7036], ["Al", 0.8966, 0.2813, 0.7461], ["O", 0.9807, 0.4767, 0.55], ["O", 0.8567, 0.6973, 0.7047], ["Ca", 0.5772, 0.4165, 0.8423], ["Ca", 0.2112, 0.1673, 0.8263], ["O", 0.6471, 0.0573, 0.6569], ["O", 0.4912, 0.012, 0.5521], ["Ca", 0.7597, 0.961, 0.7207], ["O", 0.7871, 0.6586, 0.8592], ["Al", 0.3785, 0.0068, 0.8227], ["Ca", 0.9457, 0.8945, 0.8922], ["Ca", 0.555, 0.3626, 0.5826], ["Ca", 0.0072, 0.6475, 0.5762], ["O", 0.9049, 0.8905, 0.7955], ["Al", 0.2182, 0.3747, 0.6407], ["O", 0.5059, 0.0175, 0.9686], ["O", 0.6607, 0.3748, 0.714], ["Ca", 0.8971, 0.047, 0.647], ["O", 0.4979, 0.4999, 0.9664], ["O", 0.0921, 0.2066, 0.627], ["O", 0.0464, 0.3299, 0.7259], ["O", 0.7312, 0.1515, 0.7329], ["O", 0.0797, 0.0054, 0.8565], ["O", 0.3462, 0.6865, 0.9678], ["Al", 0.5207, 0.1054, 0.644], ["Ca", 0.6204, 0.0553, 0.7727], ["Ca", 0.8332, 0.8249, 0.5738], ["Ca", 0.3804, 0.6071, 0.6927], ["Ca", 0.9789, 0.8206, 0.8307], ["O", 0.3761, 0.3642, 0.6398], ["O", 0.6744, 0.3383, 0.9684], ["O", 0.3905, 0.0775, 0.669]]}, "definitions": "The barrier for holes is the channel's valence edge less the insulator's, and that for electrons is the insulator's conduction edge less the channel's. By our own rule, the glass's valence edge passes over one filled level for every 20 anions, which in oxides usually puts it 0.2 to 0.7 eV under the highest, and with nitrogen can put it further. Its conduction edge passes over up to as many empty levels that are spread over fewer than ten atoms.", "run_times": ["r²SCAN and HSE06 on the channel's crystal (8 atoms): 8 s on 16 vCPUs (Intel Xeon).", "melt, quench and vibrations of the glass with PET-MAD, 6 runs (116 atoms): 1,738 to 2,181 s each on 4 vCPUs (AMD EPYC, Intel Xeon).", "r²SCAN relaxation of the glass in the DFT code, 6 runs (116 atoms): 203 to 557 s each on 16 vCPUs (Intel Xeon).", "levels of the glass in the DFT code, once with HSE06 and twice with dielectric-dependent PBE0, 6 runs (116 atoms): 279 to 440 s each on 16 vCPUs (AMD EPYC, Intel Xeon).", "melt and quench of the insulator on the channel with PET-MAD, 10 runs (294 atoms): 1,070 to 1,887 s each on 16 vCPUs (AMD EPYC, Intel Xeon).", "r²SCAN relaxation of the stack in the DFT code, 10 runs (390 atoms): 226 to 689 s each on 16 vCPUs (AMD EPYC, Intel Xeon)."]}